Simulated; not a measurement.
{"defect": "N in place of O", "place": "4.6 Å from the electrode's outer plane at interface 1, in the monoclinic ZrO₂", "stack": "monoclinic ZrO₂(010) between TiN(001) electrodes with 5.5 more O per nm²", "series": ["N in place of O, in a stack of monoclinic ZrO₂(010) between TiN(001) electrodes with 5.5 more O per nm², by its depth"], "model": "The clean cell has 300 atoms and an area of 108 Å², with sides of 10.7 and 10.8 Å. It repeats the electrode and the oxide with no vacuum, so it's a shorted capacitor with two interfaces, whose outer planes of metal are 22.0 Å apart. The electrode is 5 atomic planes of rock-salt TiN(001). It's strained by +3.3% and −2.3% in the plane, to fit the oxide, which has r²SCAN's lattice. The oxide has 6 O atoms beyond its formula for each interface. From interface 1 to 2, its planes of 8 cations have 14, 16, 16, 16, 16, 16, 16 and 14 O atoms before, between and after them. The learned potential PET-MAD annealed its faces from 2200 K, with springs that kept the electrode whole and the layers from mixing. r²SCAN took the lowest of 3 such stacks, tried 14 local disturbances on it (none of the last round lowered it by over 0.06 eV), and relaxed its atoms and period. It is one model, and a real interface has many structures.", "method": "Plane-wave PAW DFT, with waves that fade out about a cutoff of 510 eV and end at 561, a shifted 2×2×1 k-mesh and 0.2 eV of Gaussian smearing, extrapolated to none. The meta-GGA r²SCAN and the screened hybrid HSE06 each relaxed all the atoms, and the meta-GGA LAK is a single point on r²SCAN's structures. Each functional's last run had a search for lower electronic states, and a free spin unless a note says otherwise. A hybrid gives the oxide the widest gap of these, and is the least suited to the metal. The learned potential PET-MAD relaxed 14 starts at this site. r²SCAN relaxed 3 of the resulting forms, and then the lowest with its ions moved as for a higher and a lower charge. HSE06 began from r²SCAN's lowest, from any near rival of another charge, and with those moves if a level lay near the Fermi level. Before r²SCAN's lowest form was chosen, another learned potential relaxed 64 distortions of the best so far, which gave no new form to try. The lattice is the clean stack's. Every formation energy includes r²SCAN's step to a 4×4×1 mesh, which is −0.05 eV. The oxide's band edges are its bulk's in the same functional, lined up by the potential at its inner atoms. The cell is neutral, so any charge on the defect comes from the electrodes, whose Fermi level sets it. Every value is for this cell's 9.2 × 10¹³ defects per cm², with no correction to a lone defect. Inside the oxide that density favours smaller charges, lowers a positive defect's levels and raises a negative one's. No value has vibrations or temperature.", "known_errors": "Against 10 measured barriers for electrons, in stacks with stoichiometric interfaces, HSE06 was 1.34 eV off on average (42% of their size), mostly too low. That failed our check, as it did no better between like cases than predicting no change. Against 8 measured barriers for electrons, in stacks with oxidised interfaces, HSE06 was 0.80 eV off on average (25% of their size), mostly too low. That failed our check, as it did no better between like cases than predicting no change. A defect's shift of the barrier had the measured sign in 9 of 9 cases in HSE06, as a median over sites, though 7 of those medians were under 0.1 eV. No formation energy or size of a shift was checked. Where this model's barriers differ from a real gate's, a defect inside the oxide can take another charge there, and its energy differs by about its charge times that. In r²SCAN, doubling the cell's area (at one k-point) lowered the formation energies of charged defects inside the oxide by 0.07 to 0.21 eV in HfO₂ (four cases, averaging 3.5% of their mean size) and by 0.4 to 0.5 eV in SiO₂ (three, 23%). It moved two in amorphous Al₂O₃ by −0.1 and +0.7 eV, the second of which had rebuilt the small cell's glass, and two at an interface by up to 0.06 eV. A harder search, from other random starts, agreed within 0.02 eV in 22 of 23 sampled cases, and lowered one O vacancy in a glass by 1.4 eV (23%). Both used only PET-MAD. Further starts from another learned potential lowered 5 of 50 cases by over 0.1 eV, by a median of 0.4 eV (19%) and up to 4.8, and the method says whether this case had those. No search annealed, so a lower form can still be missed, above all in a glass.", "conventions": "A formation energy exchanges atoms with N₂ molecules and O₂ molecules. Edges and peaks count from the Fermi level, and the near atoms' places from the defect, with z rising through the oxide from interface 1 to 2. The barrier runs from the Fermi level to the oxide's conduction edge, and HSE06's is for its own relaxed stack. The bands' shift fades towards a far electrode because the two are shorted. A peak is one in the density of Kohn–Sham states on the oxide's atoms near the defect, between −5 and +2.8 eV, and isn't a charge transition level. An orbital of both spins that lay wholly on those atoms would count as two states. The defect's charge state counts from the clean site, and is inferred from the count of electrons, the spin and the electrode's gain of Bader electrons, where those agree. Other charge states are given if they were found within 0.7 eV in r²SCAN, or 0.35 in HSE06. The electrode's gain is a tenth to four fifths of the charge, since the oxide's polarisation offsets part of it, and its outer layer can take part.", "the_site_in_the_clean_stack_in_r²SCAN": [{"atom": "O150", "bonds_angstrom": ["Zr 2.11", "Zr 2.12", "Zr 2.13"], "bader_charge": -1.32}], "formation_energy_eV": {"HSE06": 3.92, "LAK": 4.02, "r²SCAN": 4.01}, "inferred_charge_state": {"HSE06": "−1", "LAK": "−1", "r²SCAN": "−1"}, "electron_barrier_of_the_clean_interface_eV": {"HSE06": 1.65, "LAK": 1.42, "r²SCAN": 1.39}, "agreement_of_the_functionals": {"formation_energy": "the same sign in all, with a spread of 0.10 eV, or 3% of its mean size"}, "relaxed_structure": {"HSE06": {"bonds_angstrom": {"N301": {"Zr133": 2.02, "Zr158": 2.07, "Zr154": 2.08}}, "largest_move_of_a_host_atom_angstrom": {"within 5 Å": 0.13, "beyond": 0.04}, "near_atoms_angstrom": {"N301": [0.0, 0.0, 0.0], "Zr133": [-1.03, 1.23, -1.23], "Zr158": [-0.11, -1.61, 1.29], "Zr154": [1.58, 1.07, 0.82], "O144": [0.36, 2.63, -0.22], "O137": [-2.64, -0.02, -0.45], "O162": [1.51, -0.58, 2.13], "O138": [2.74, -0.25, -0.27], "O146": [-1.37, -2.7, -0.16], "O142": [1.25, -2.75, -0.23], "O173": [-1.12, -0.6, 2.78], "O125": [-1.55, -0.09, -2.76], "O170": [0.23, 2.03, 2.44], "O289": [1.07, -1.26, -2.95], "O147": [-2.28, 2.52, -0.02], "Zr129": [-2.56, -1.67, -1.67], "Zr130": [2.52, -1.79, -1.62]}}, "r²SCAN": {"bonds_angstrom": {"N301": {"Zr133": 2.02, "Zr158": 2.07, "Zr154": 2.09}}, "largest_move_of_a_host_atom_angstrom": {"within 5 Å": 0.1, "beyond": 0.04}}}, "other_minima_without_the_electronic_search": {"HSE06": [{"eV_higher": 0.12, "bonded_to": "four Zr"}], "r²SCAN": [{"eV_higher": 0.32, "bonded_to": "four Zr"}, {"eV_higher": 2.41, "bonded_to": "three Zr and one O"}]}, "electrons": {"HSE06": {"oxide_edges_nearest_the_defect_in_the_clean_stack_eV": {"valence": -3.55, "conduction": 1.66}, "those_edges_as_the_layer_of_defects_shifts_them_eV": {"valence": -3.4, "conduction": 1.81}, "peaks_that_it_adds_in_that_gap": [{"eV": -2.84, "state": "filled", "states_on_the_near_atoms": 1.5, "mostly_on": ["N301"]}, {"eV": -2.43, "state": "filled", "states_on_the_near_atoms": 1.7, "mostly_on": ["N301"]}], "bader_electrons_gained_by_the_electrode": -0.36, "bader_charges": {"N301": -1.65, "Zr133": 2.63, "Zr158": 2.66, "Zr154": 2.66}, "their_changes_from_the_clean_stack": {"Zr133": -0.1, "Zr158": -0.07, "Zr154": -0.06}, "spin_on_the_near_atoms_muB": 0.0, "shift_of_the_oxide's_bands_eV_by_distance_from_that_interface": {"5 Å": 0.15, "9 Å": 0.15, "12 Å": 0.11, "15 Å": 0.07, "18 Å": 0.03}}, "LAK": {"oxide_edges_nearest_the_defect_in_the_clean_stack_eV": {"valence": -2.84, "conduction": 1.44}, "those_edges_as_the_layer_of_defects_shifts_them_eV": {"valence": -2.68, "conduction": 1.61}, "peaks_that_it_adds_in_that_gap": [{"eV": -2.2, "state": "filled", "states_on_the_near_atoms": 1.5, "mostly_on": ["N301"]}, {"eV": -1.79, "state": "filled", "states_on_the_near_atoms": 1.8, "mostly_on": ["N301"]}], "bader_electrons_gained_by_the_electrode": -0.35, "bader_charges": {"N301": -1.64, "Zr133": 2.61, "Zr158": 2.65, "Zr154": 2.66}, "their_changes_from_the_clean_stack": {"Zr133": -0.1, "Zr158": -0.07, "Zr154": -0.06}, "spin_on_the_near_atoms_muB": 0.0, "shift_of_the_oxide's_bands_eV_by_distance_from_that_interface": {"5 Å": 0.17, "9 Å": 0.18, "12 Å": 0.13, "15 Å": 0.09, "18 Å": 0.05}}, "r²SCAN": {"oxide_edges_nearest_the_defect_in_the_clean_stack_eV": {"valence": -2.74, "conduction": 1.41}, "those_edges_as_the_layer_of_defects_shifts_them_eV": {"valence": -2.58, "conduction": 1.58}, "peaks_that_it_adds_in_that_gap": [{"eV": -2.09, "state": "filled", "states_on_the_near_atoms": 1.5, "mostly_on": ["N301"]}, {"eV": -1.7, "state": "filled", "states_on_the_near_atoms": 1.7, "mostly_on": ["N301", "O138"]}], "bader_electrons_gained_by_the_electrode": -0.33, "bader_charges": {"N301": -1.61, "Zr133": 2.58, "Zr158": 2.62, "Zr154": 2.62}, "their_changes_from_the_clean_stack": {"Zr133": -0.1, "Zr158": -0.07, "Zr154": -0.06}, "spin_on_the_near_atoms_muB": 0.0, "shift_of_the_oxide's_bands_eV_by_distance_from_that_interface": {"5 Å": 0.17, "9 Å": 0.18, "12 Å": 0.13, "15 Å": 0.09, "18 Å": 0.05}}}, "run_times": ["search of the defect's forms with the learned potential PET-MAD (300 atoms): 134 s on 16 vCPUs (Intel Xeon).", "relaxation with r²SCAN (300 atoms): 106 s on 16 vCPUs (AMD EPYC).", "single point with r²SCAN, 5 runs (300 atoms): 220 to 2,031 s each on 32 vCPUs (AMD EPYC, AMD EPYC 9755).", "relaxation with r²SCAN, 5 runs (300 atoms): 560 to 1,068 s each on 32 vCPUs (AMD EPYC, AMD EPYC 9755, Intel Xeon).", "relaxations with a learned potential, and not DFT (300 atoms): 12 s on one shared H100.", "single point with HSE06 (300 atoms): 459 s on one H200.", "relaxation with HSE06 (300 atoms): 44 s on one H200.", "single point with HSE06, 2 runs (300 atoms): 235 to 253 s each on one H100.", "relaxation with HSE06, 2 runs (300 atoms): 73 to 106 s each on one H100.", "single point with LAK, 3 runs (300 atoms): 577 to 1,674 s each on 32 vCPUs (AMD EPYC, AMD EPYC 9755)."]}